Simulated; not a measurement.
{"formula": "C18H15NO3", "space_group": "P-1", "property": "electric field gradients and quadrupole couplings", "method": {"name": "r²SCAN+rVV10", "program": "dft", "known_error": "In our tests on 74 crystals, 83 quadrupole couplings of various elements lay typically 10% from the measured ones, and within 25% four times in five, though small ones can be far off."}, "notes": ["The gradients are for atoms at rest. Vzz is the tensor's principal value of largest size. A coupling is the size of eQVzz/h, for the isotope's tabulated quadrupole moment Q (Stone, IAEA, INDC(NDS)-0833, 2021). A site's number counts its element's sites in the structure's order.", "Our tests had no ²H, and no ¹⁴N in a molecule. Where water or a CH₃, NH₃ or NH₄ group turns, a measured coupling is an average, and can be far smaller.", "The remaining notes are on the crystal's structure and ground state.", "In a crystal of molecules, the gap in r²SCAN+rVV10 was typically 35 to 45% narrower than by G₀W₀ in our tests."], "caution": "The crystal's structure or ground state is in some doubt; see the notes after the results.", "structure": {"cell": {"a": 6.954, "b": 10.618, "c": 10.543, "alpha": 60.77, "beta": 86.33, "gamma": 76.82}, "sites": [["C", "2i", 0.0045, 0.1581, 0.1776], ["C", "2i", 0.0424, 0.686, 0.701], ["C", "2i", 0.0447, 0.1814, 0.298], ["C", "2i", 0.1174, 0.7125, 0.9434], ["C", "2i", 0.1041, 0.2379, 0.5191], ["C", "2i", 0.1337, 0.2671, 0.6404], ["C", "2i", 0.1613, 0.7142, 0.0703], ["C", "2i", 0.1697, 0.0742, 0.4172], ["C", "2i", 0.1885, 0.582, 0.9358], ["C", "2i", 0.2036, 0.1019, 0.5282], ["C", "2i", 0.2676, 0.5885, 0.1868], ["C", "2i", 0.2961, 0.4549, 0.0526], ["C", "2i", 0.3342, 0.4589, 0.1776], ["C", "2i", 0.3439, 0.196, 0.713], ["C", "2i", 0.3405, 0.9897, 0.6532], ["C", "2i", 0.3563, 0.2174, 0.845], ["C", "2i", 0.387, 0.0297, 0.7644], ["C", "2i", 0.4955, 0.2672, 0.6051], ["H", "2i", 0.0284, 0.2184, 0.7223], ["H", "2i", 0.1077, 0.8171, 0.0732], ["H", "2i", 0.0965, 0.3863, 0.602], ["H", "2i", 0.2406, 0.9696, 0.4224], ["H", "2i", 0.2531, 0.1643, 0.9259], ["H", "2i", 0.2992, 0.5895, 0.2855], ["H", "2i", 0.2945, 0.9775, 0.8556], ["H", "2i", 0.3217, 0.3351, 0.8127], ["H", "2i", 0.3513, 0.3555, 0.0437], ["H", "2i", 0.3556, 0.781, 0.3422], ["H", "2i", 0.4182, 0.3594, 0.2678], ["H", "2i", 0.4619, 0.3864, 0.5663], ["H", "2i", 0.4971, 0.2508, 0.5104], ["H", "2i", 0.5056, 0.1681, 0.8967], ["H", "2i", 0.459, 0.0241, 0.1948], ["O", "2i", 0.0699, 0.0393, 0.1787], ["O", "2i", 0.1588, 0.5717, 0.8145], ["O", "2i", 0.4098, 0.8663, 0.6674], ["N", "2i", 0.0186, 0.6585, 0.5939]], "relaxed_in": "r²SCAN+rVV10", "starting_structure": "a measured one from the Crystallography Open Database"}, "values": {"sites": {"C1": {"Vzz_1e21_V_per_m2": 4.19, "asymmetry": 0.22}, "C2": {"Vzz_1e21_V_per_m2": -3.18, "asymmetry": 0.13}, "C3": {"Vzz_1e21_V_per_m2": 1.57, "asymmetry": 0.49}, "C4": {"Vzz_1e21_V_per_m2": 1.83, "asymmetry": 0.33}, "C5": {"Vzz_1e21_V_per_m2": 3.97, "asymmetry": 0.49}, "C6": {"Vzz_1e21_V_per_m2": -0.78, "asymmetry": 0.72}, "C7": {"Vzz_1e21_V_per_m2": 3.27, "asymmetry": 0.21}, "C8": {"Vzz_1e21_V_per_m2": 4.55, "asymmetry": 0.07}, "C9": {"Vzz_1e21_V_per_m2": -3.92, "asymmetry": 0.41}, "C10": {"Vzz_1e21_V_per_m2": 1.85, "asymmetry": 0.24}, "C11": {"Vzz_1e21_V_per_m2": 2.83, "asymmetry": 0.09}, "C12": {"Vzz_1e21_V_per_m2": 2.34, "asymmetry": 0.37}, "C13": {"Vzz_1e21_V_per_m2": 3.71, "asymmetry": 0.12}, "C14": {"Vzz_1e21_V_per_m2": -0.41, "asymmetry": 0.76}, "C15": {"Vzz_1e21_V_per_m2": 5.07, "asymmetry": 0.21}, "C16": {"Vzz_1e21_V_per_m2": 0.63, "asymmetry": 0.38}, "C17": {"Vzz_1e21_V_per_m2": -0.48, "asymmetry": 0.78}, "C18": {"Vzz_1e21_V_per_m2": 0.5, "asymmetry": 0.22}, "H1": {"Vzz_1e21_V_per_m2": 2.7, "asymmetry": 0.03, "isotope": "2H", "quadrupole_coupling_size_MHz": 0.186, "highest_NQR_line_MHz": 0.141}, "H2": {"Vzz_1e21_V_per_m2": 2.81, "asymmetry": 0.04, "isotope": "2H", "quadrupole_coupling_size_MHz": 0.194, "highest_NQR_line_MHz": 0.147}, "H3": {"Vzz_1e21_V_per_m2": 2.66, "asymmetry": 0.03, "isotope": "2H", "quadrupole_coupling_size_MHz": 0.184, "highest_NQR_line_MHz": 0.139}, "H4": {"Vzz_1e21_V_per_m2": 2.81, "asymmetry": 0.01, "isotope": "2H", "quadrupole_coupling_size_MHz": 0.194, "highest_NQR_line_MHz": 0.146}, "H5": {"Vzz_1e21_V_per_m2": 2.74, "asymmetry": 0.03, "isotope": "2H", "quadrupole_coupling_size_MHz": 0.189, "highest_NQR_line_MHz": 0.144}, "H6": {"Vzz_1e21_V_per_m2": 2.9, "asymmetry": 0.07, "isotope": "2H", "quadrupole_coupling_size_MHz": 0.2, "highest_NQR_line_MHz": 0.153}, "H7": {"Vzz_1e21_V_per_m2": 2.66, "asymmetry": 0.04, "isotope": "2H", "quadrupole_coupling_size_MHz": 0.184, "highest_NQR_line_MHz": 0.14}, "H8": {"Vzz_1e21_V_per_m2": 2.75, "asymmetry": 0.04, "isotope": "2H", "quadrupole_coupling_size_MHz": 0.19, "highest_NQR_line_MHz": 0.144}, "H9": {"Vzz_1e21_V_per_m2": 2.87, "asymmetry": 0.06, "isotope": "2H", "quadrupole_coupling_size_MHz": 0.198, "highest_NQR_line_MHz": 0.151}, "H10": {"Vzz_1e21_V_per_m2": 2.74, "asymmetry": 0.02, "isotope": "2H", "quadrupole_coupling_size_MHz": 0.189, "highest_NQR_line_MHz": 0.143}, "H11": {"Vzz_1e21_V_per_m2": 2.82, "asymmetry": 0.03, "isotope": "2H", "quadrupole_coupling_size_MHz": 0.195, "highest_NQR_line_MHz": 0.148}, "H12": {"Vzz_1e21_V_per_m2": 2.8, "asymmetry": 0.02, "isotope": "2H", "quadrupole_coupling_size_MHz": 0.193, "highest_NQR_line_MHz": 0.146}, "H13": {"Vzz_1e21_V_per_m2": 2.74, "asymmetry": 0.02, "isotope": "2H", "quadrupole_coupling_size_MHz": 0.189, "highest_NQR_line_MHz": 0.143}, "H14": {"Vzz_1e21_V_per_m2": 2.79, "asymmetry": 0.03, "isotope": "2H", "quadrupole_coupling_size_MHz": 0.193, "highest_NQR_line_MHz": 0.146}, "H15": {"Vzz_1e21_V_per_m2": 2.69, "asymmetry": 0.03, "isotope": "2H", "quadrupole_coupling_size_MHz": 0.186, "highest_NQR_line_MHz": 0.141}, "O1": {"Vzz_1e21_V_per_m2": -16.6, "asymmetry": 0.03, "isotope": "17O", "quadrupole_coupling_size_MHz": 10.3, "highest_NQR_line_MHz": 3.09}, "O2": {"Vzz_1e21_V_per_m2": 15.4, "asymmetry": 0.26, "isotope": "17O", "quadrupole_coupling_size_MHz": 9.53, "highest_NQR_line_MHz": 2.82}, "O3": {"Vzz_1e21_V_per_m2": -17.5, "asymmetry": 0.21, "isotope": "17O", "quadrupole_coupling_size_MHz": 10.8, "highest_NQR_line_MHz": 3.22}, "N": {"Vzz_1e21_V_per_m2": -8.8, "asymmetry": 0.04, "Vzz_axis": "at 60° to its shortest bond (to C)", "isotope": "14N", "quadrupole_coupling_size_MHz": 4.35, "highest_NQR_line_MHz": 3.31}}}, "ground_state": {"method": "r²SCAN+rVV10", "program": "dft", "energy_above_hull_meV_per_atom": 179, "magnetic_order": "none"}, "notes_on_the_results": {"notes": ["By Löwdin's projections, N's p orbital along the axis of Vzz holds 1.60 electrons, and the two across it 1.16 each on average. These counts move charge from anions to cations, so they compare only between sites with like neighbours, and to about 0.03 electron. In our tests such counts followed large changes of a gradient, but not always those of about 10%.", "The remaining notes are on the crystal's structure and ground state.", "Its volume ends 7% smaller and its cell's a ends 7% shorter than in the measured structure from which it began. The calculation leaves out thermal and zero-point expansion."]}, "run_times": {"this_property": ["r²SCAN+rVV10 single point with electric field gradients (74 atoms, 72 k-points): 65 s on 16 vCPUs (Intel Xeon).", "r²SCAN+rVV10 single point (74 atoms, 72 k-points): 97 s on 16 vCPUs (Intel Xeon).", "Together these used 43 vCPU-minutes."]}}